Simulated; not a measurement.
{"formula": "C16H24AgKN4O12", "space_group": "I4/m", "property": "effective masses", "method": {"name": "r²SCAN+rVV10 without spin–orbit coupling or phonons, as the bare bands' conductivity masses, averaged over each edge's carriers at 300 K", "program": "The DFT code and BoltzTraP2 26.3.1"}, "notes": ["A carrier's mass is the harmonic mean over directions.", "The distance to the next band is the least at one k-point, among the states within 0.1 eV of the edge.", "A density-of-states mass gives the effective density of states at 300 K, and can lie under the conductivity mass where a band isn't parabolic.", "Values are capped at 50 mₑ. A heavier mass is only rough, and the interpolation's noise can make it far too light.", "Coordinates of k are in the reciprocal axes of the conventional cell.", "The remaining notes are on the crystal's structure and ground state.", "r²SCAN+rVV10 puts Cu's and Ag's filled d levels too high, so such a compound's gap is typically 0.6 to 1.1 eV too narrow, and can close."], "caution": "Some of these results are doubtful; see the notes after them.", "structure": {"cell": {"a": 11.242, "c": 8.331}, "sites": [["K", "2a", 0, 0, 0], ["Ag", "2b", 0, 0, 0.5], ["C", "16i", 0.0877, 0.2288, 0.3638], ["C", "16i", 0.1335, 0.3506, 0.4085], ["O", "8h", 0.1445, 0.3568, 0], ["O", "16i", 0.0735, 0.1898, 0.2275], ["N", "8h", 0.3337, 0.5641, 0], ["H", "16i", 0.0737, 0.4175, 0.3586], ["H", "16i", 0.1211, 0.3064, 0.0898], ["H", "16i", 0.1362, 0.7213, 0.1446]], "relaxed_in": "r²SCAN+rVV10", "starting_structure": "a measured one from the Crystallography Open Database"}, "values": {"electron_mass_mₑ": "over 50", "electron_masses_by_direction_mₑ": {"in the ab plane": "over 50", "along c": "over 50"}, "electron_density_of_states_mass_mₑ": 23, "effective_density_of_conduction_states_at_300_K_per_cm3": 2.7e+21, "conduction_bottom_at": "zone-boundary point k = (1, 0, 0)", "distance_to_the_next_conduction_band_eV": 2.24, "hole_mass_mₑ": 10, "hole_masses_by_direction_mₑ": {"in the ab plane": 18, "along c": 5.4}, "hole_density_of_states_mass_mₑ": 7.0, "effective_density_of_valence_states_at_300_K_per_cm3": 4.6e+20, "valence_top_at": "zone-boundary point k = (1, 0, 0)", "distance_to_the_next_valence_band_eV": 0.1}, "ground_state": {"method": "r²SCAN+rVV10", "program": "dft", "energy_above_hull_meV_per_atom": 162, "magnetic_order": "none"}, "notes_on_the_results": {"notes": ["Electrons, whose edge lies at the zone-boundary point k = (1, 0, 0): 390 mₑ in the ab plane and 2000 along c, with a harmonic mean of 540. Their density-of-states mass, with all bands and valleys, is 22.5 mₑ. At the edge's own wavevector, the next band lies 2.27 eV higher. Among the states within 0.1 eV of the edge, that vertical distance falls to about 2.24 eV.", "The remaining notes are on the crystal's structure and ground state.", "Its volume ends 6% smaller than in the measured structure from which it began. The calculation leaves out thermal and zero-point expansion."], "on_the_method": {"known_error": "We have no test on bands as narrow as its electrons' and holes', whose masses depend strongly on the functional, and whose real carriers often hop as small polarons."}}, "run_times": {"this_property": ["r²SCAN+rVV10 single point with band energies, 4 runs (58 atoms, 3×3×3 k-mesh): from 11 s (bands at 18 k-points) to 51 s (bands at 320 k-points) on 16 vCPUs (AMD EPYC), summing to 2.2 min.", "BoltzTraP2, band interpolation and Boltzmann transport (58 atoms, 8 bands, 80 irreducible k-points): 4 s on 4 vCPUs (Intel Xeon).", "Together these used 36 vCPU-minutes."]}}